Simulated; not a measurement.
{"formula": "V13Mn2", "space_group": "P-1", "property": "plasma frequency and Fermi velocity", "method": {"name": "r²SCAN", "program": "The DFT code and BoltzTraP2 26.3.1", "known_error": "In our tests on 28 metals, its plasma frequencies missed the measured ones by 13% in the median and were mostly too high, most of all in the magnets Fe and FeSn, at 1.7 and 2.6 times the measured."}, "notes": ["These are the figures of the magnetic order that is given, and can change much with that order."], "caution": "Some of these results are doubtful; see the notes after them.", "values": {"plasma_frequency_eV": null, "rms_fermi_velocity_1e5_m_per_s": null, "resistivity_times_mean_free_path_1e-16_ohm_m2": null, "spin_polarisation_of_current_percent": null}, "structure": {"cell": {"a": 4.898, "b": 6.613, "c": 6.608, "alpha": 66.26, "beta": 81.69, "gamma": 81.45}, "sites": [["V", "1a", 0, 0, 0], ["V", "2i", 0.0646, 0.7275, 0.4033], ["V", "2i", 0.1954, 0.207, 0.1946], ["V", "2i", 0.2675, 0.9377, 0.5982], ["V", "2i", 0.3215, 0.6637, -0.0001], ["V", "2i", 0.4146, 0.4027, 0.3923], ["V", "2i", 0.4617, 0.1397, 0.8002], ["Mn", "2i", 0.1335, 0.4673, 0.799]], "relaxed_in": "r²SCAN", "starting_structure": "a calculated one from the Alexandria database"}, "ground_state": {"method": "r²SCAN", "program": "dft", "energy_above_hull_meV_per_atom": 14, "magnetic_order": "ferrimagnetic"}, "notes_on_the_results": {"notes": ["The sums over the Fermi surface are at 300 K, without spin–orbit coupling. The plasma frequency is Drude's, unscreened. All electrons are taken to have one mean free path λ, which isn't calculated. Correlations that make electrons heavier are left out. The figures below failed a check, so they are only a guide, and aren't given as values.", "The plasma frequency is 4.73 eV at 13° from [01−1], 4.47 at 12° from [1−1−1] and 4.07 at 12° from a, with a root mean square of 4.43. The root-mean-square velocity is 2.90 × 10⁵ m/s.", "The resistivity times λ is 7.45 × 10⁻¹⁶ Ω m² at 17° from [01−1], 8.22 at 14° from [1−1−1] and 9.52 at 13° from a, with a harmonic mean of 8.31.", "The mean plasma frequency is 3.55 eV for the majority spin and 2.66 eV for the minority spin, which add in squares. In these sums the two spins have 0.51 and 0.63 states per eV and atom, with root-mean-square velocities of 3.47 and 2.34 × 10⁵ m/s. With one relaxation time, the current's spin polarisation is 28%, in favour of the majority spin.", "These figures aren't quite converged: between the two densest k-meshes that were used, the lowest, the middle and the highest plasma frequency differ by 0.21, 0.20 and 0.17 eV, and their root mean square by 4%.", "These figures fail our check of the slopes at some points, where the interpolated ones are about 7% too shallow.", "The remaining notes are on the crystal's structure and ground state.", "DFT often gives a metal weak moments that the real one lacks, so this one's may not be real."]}, "run_times": {"this_property": ["r²SCAN single point with band energies, 46 runs (15 atoms, 480 k-points, spin-polarised): from 77 s (bands at 460 k-points) to 2.8 min (bands at 371 k-points) on 16 vCPUs (AMD EPYC), summing to 89 min.", "BoltzTraP2, band interpolation and Boltzmann transport, 3 runs (15 atoms): from 7 s (29 bands, 212 irreducible k-points) to 17 s (30 bands, 1,483 irreducible k-points) on 4 vCPUs (AMD EPYC), summing to 33 s.", "BoltzTraP2, band interpolation and Boltzmann transport, 2 runs (15 atoms, 30 bands): 60 s (4,132 irreducible k-points) and 7.4 min (11,860 irreducible k-points) on 32 vCPUs.", "Together these used 28 vCPU-hours."]}}